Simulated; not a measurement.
{"formula": "PrAlH6", "space_group": "R-3m", "property": "electronic permittivity and Born charges", "method": {"name": "HSE06 perturbation theory, with the ions held, on the structure from r²SCAN", "program": "our DFT code", "known_error": "In our tests of HSE06 on 19 crystals without moments, the electronic permittivity was typically 2% from the measured one, and at worst 35% too low, but no tested crystal had 4f in the core."}, "notes": ["The indices and the reflectance, at normal incidence, hold well below the gap and above the vibrations, and the polarisability is by Clausius and Mossotti's relation. A single permittivity is a mean over directions, and the single index and the reflectance follow from the mean electronic permittivity. The principal indices are listed lowest first, and the birefringence is their spread.", "Tensors have x along a and y in the plane of a and b, and a Born tensor is that of the atom at its site's listed position, with a row for each direction of the field.", "The remaining notes are on the crystal's structure and ground state.", "Pr is calculated as trivalent, with its 4f electrons held in the core, so their moment and levels are left out. Its PAW file is pslibrary's, regenerated with an added f projector that was set by agreement with VASP.", "The gap in r²SCAN is usually too narrow, but the 4f levels that are left out, above all Pr's and Tb's, can really lie inside a wide gap, and make the real one narrower still."], "caution": "Some of these results are doubtful; see the notes after them.", "values": {"electronic_permittivity": 5.74, "refractive_index": 2.4, "principal_refractive_indices": [2.385, 2.385, 2.418], "birefringence": 0.033, "reflectance_below_the_gap": 0.169, "electronic_polarisability_Å3_per_formula_unit": 11.0, "electronic_permittivity_tensor": [[5.69, 0, 0], [0, 5.69, 0], [0, 0, 5.85]], "born_charges_e": [{"site": "Pr", "mean": 4.18, "tensor": [[4.17, 0, 0], [0, 4.17, 0], [0, 0, 4.19]]}, {"site": "Al", "mean": 2.46, "tensor": [[2.24, 0, 0], [0, 2.24, 0], [0, 0, 2.89]]}, {"site": "H", "mean": -1.11, "tensor": [[-1.3, 0.39, 0], [0.39, -0.84, 0], [0.07, -0.04, -1.18]]}]}, "structure": {"cell": {"a": 6.474, "c": 6.234}, "sites": [["Pr", "3a", 0, 0, 0], ["Al", "3b", 0, 0, 0.5], ["H", "18h", 0.1186, 0.8814, 0.6747]], "relaxed_in": "r²SCAN", "starting_structure": "a calculated one from the Materials Project"}, "ground_state": {"method": "r²SCAN", "program": "our DFT code", "energy_above_hull_meV_per_atom": 0, "magnetic_order_without_4f_moments": "none"}, "notes_on_the_results": {"notes": ["The structure's stability wasn't tested in HSE06. In r²SCAN a vibration at Γ is imaginary, at 137i cm⁻¹."]}, "run_times": {"this_property": ["Our DFT code, HSE06 single point (8 atoms, 54 k-points): 11 s on 16 vCPUs (Intel Xeon).", "Our DFT code, HSE06 DFPT permittivity and Born charges with their ground state (8 atoms, 54 k-points, 288-point k-mesh for the field's response in a reduced basis, 768-point k-mesh for the sum of the electric susceptibility, 3×3×3 k-mesh for the exact exchange in that response): 2.2 min on 16 vCPUs (Intel Xeon).", "Together these used 38 vCPU-minutes."]}}